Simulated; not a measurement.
{"formula": "C12H13N3O", "space_group": "P-1", "property": "Bader charges", "method": {"name": "r²SCAN+rVV10, with Bader's analysis of the density", "program": "our DFT code", "known_error": "In our tests on over 100 crystals, our DFT code's and VASP's mean charges of an element differed by 0.01 e in the median, and by about 0.3 e at most, in perchlorates, where our DFT code's match a calculation with all the electrons."}, "notes": ["Sites are numbered by element in the order of the structure's list, and are given only where an element's atoms differ by 0.05 e or more.", "A Bader charge is not an oxidation state: in a salt it's usually smaller, and in an alloy it also counts how the atoms share the space.", "Our own script averages the atoms' charges, and gives any maximum of the density on a bond between two like atoms of a non-metal or metalloid to those atoms.", "The remaining notes are on the crystal's structure and ground state.", "In a crystal of molecules, the gap in r²SCAN+rVV10 was typically 35 to 45% narrower than by G₀W₀ in our tests."], "values": {"mean_charges_e": {"C": 0.34, "H": 0.08, "O": -1.22, "N": -1.29}, "charges_of_unlike_sites_e": {"C1": -0.03, "C2": 0.32, "C3": -0.02, "C4": 1.49, "C5": 0.4, "C6": -0.04, "C7": 1.6, "C8": 0.02, "C9": -0.04, "C10": 0.4, "C11": -0.02, "C12": -0.04, "H1": 0.06, "H2": 0.08, "H3": 0.03, "H4": 0.05, "H5": 0.04, "H6": 0.09, "H7": 0.0, "H8": 0.03, "H9": 0.07, "H10": 0.06, "H11": 0.49, "H12": 0.02, "H13": 0.01, "N1": -1.35, "N2": -1.26, "N3": -1.26}, "mean_basin_volumes_Å3": {"C": 9.0, "H": 6.3, "O": 18.8, "N": 13.9}}, "structure": {"cell": {"a": 6.671, "b": 9.287, "c": 9.562, "alpha": 113.83, "beta": 105.97, "gamma": 90.15}, "sites": [["C", "2i", 0.054, 0.3275, 0.0806], ["C", "2i", 0.058, 0.0287, 0.3194], ["C", "2i", 0.0442, 0.7179, 0.535], ["C", "2i", 0.0617, 0.7686, 0.0938], ["C", "2i", 0.0812, 0.857, 0.6744], ["C", "2i", 0.1315, 0.302, 0.5938], ["C", "2i", 0.199, 0.0436, 0.9133], ["C", "2i", 0.2308, 0.0457, 0.4466], ["C", "2i", 0.2668, 0.1865, 0.5854], ["C", "2i", 0.2865, 0.3066, 0.1286], ["C", "2i", 0.3787, 0.3808, 0.3097], ["C", "2i", 0.4086, 0.3812, 0.0558], ["H", "2i", 0.0381, 0.4523, 0.1091], ["H", "2i", 0.0279, 0.7097, 0.8521], ["H", "2i", 0.1645, 0.4108, 0.7028], ["H", "2i", 0.1462, 0.6262, 0.5268], ["H", "2i", 0.2943, 0.3296, 0.3651], ["H", "2i", 0.3313, 0.9535, 0.4384], ["H", "2i", 0.343, 0.331, 0.9254], ["H", "2i", 0.3724, 0.5086, 0.3561], ["H", "2i", 0.4036, 0.2058, 0.6867], ["H", "2i", 0.4019, 0.5086, 0.103], ["H", "2i", 0.4509, 0.1093, 0.1092], ["H", "2i", 0.4277, 0.6413, 0.9162], ["H", "2i", 0.4568, 0.638, 0.6573], ["O", "2i", 0.2167, 0.7334, 0.1691], ["N", "2i", 0.0199, 0.0923, 0.8359], ["N", "2i", 0.2411, 0.9059, 0.8201], ["N", "2i", 0.3021, 0.1345, 0.0681]], "relaxed_in": "r²SCAN+rVV10", "starting_structure": "a measured one from the Crystallography Open Database"}, "ground_state": {"method": "r²SCAN+rVV10", "program": "our DFT code", "energy_above_hull_meV_per_atom": 144, "magnetic_order": "none"}, "notes_on_the_results": {"notes": ["The basins leave out 3% of the cell, where the density is under 0.001 electrons per bohr³.", "The remaining notes are on the crystal's structure and ground state.", "Its volume ends 7% smaller than in the measured structure from which it began. The calculation leaves out thermal and zero-point expansion."]}, "run_times": {"this_property": ["Our DFT code, r²SCAN+rVV10 single point with Bader charges (58 atoms, 80 k-points): 29 s on 16 vCPUs (AMD EPYC)."]}}